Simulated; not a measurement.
{"formula": "CrTa3Se8", "space_group": "P-6m2", "property": "a calculation that gave no result", "of": {"calculation": "a calculation of field gradients", "settings": {"element": "Cr", "spin_orbit": false}}, "method": {"name": "a calculation of field gradients, for the crystal as relaxed in r²SCAN+rVV10", "program": "dft"}, "notes": ["The remaining notes are on the crystal's structure and ground state.", "Without a U, r²SCAN+rVV10 can turn an insulating sulfide or selenide with moments into a metal, as r²SCAN did GaV₄S₈ in our tests, though most such metals had no gap in HSE06 either.", "r²SCAN+rVV10 can give a metal moments that are too large, or that the real one lacks, and can choose the wrong order."], "caution": "The crystal's structure or ground state is in some doubt; see the notes after the results.", "structure": {"cell": {"a": 3.433, "c": 25.543}, "sites": [["Cr", "1a", 0, 0, 0], ["Ta", "1d", "1/3", "2/3", 0.5], ["Ta", "2g", 0, 0, 0.245], ["Se", "2g", 0, 0, 0.4345], ["Se", "2h", "1/3", "2/3", 0.0597], ["Se", "2i", "2/3", "1/3", 0.1799], ["Se", "2i", "2/3", "1/3", 0.3108]], "relaxed_in": "r²SCAN+rVV10", "starting_structure": "a calculated one, made by putting other elements into a structure from the Materials Project or the Crystallography Open Database and relaxing it with the learned potential PET-OMat"}, "ground_state": {"method": "r²SCAN+rVV10", "program": "dft", "energy_above_hull_meV_per_atom": 62, "magnetic_order": "ferrimagnetic", "kind_of_order_is_decided_in_this_method": false}, "notes_on_the_results": {"notes": ["The electrons settled in another state when they were calculated again.", "The remaining notes are on the crystal's structure and ground state.", "The magnetic order is undecided, since the lowest states are too close to rank with confidence.", "In its magnetic order, a distortion shifts atoms by up to 0.01 Å, which is averaged out in the structure that is given."]}, "run_times": {"this_calculation": ["r²SCAN+rVV10 single point with electric field gradients, 5 runs (24 atoms, spin-polarised): from 14 min (240 k-points) to 25 min (384 k-points) on 16 vCPUs (AMD EPYC), summing to 88 min."]}}